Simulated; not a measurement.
{"formula": "Ba", "space_group": "Im-3m", "property": "relaxed structure and ground state", "method": {"name": "PBE", "program": "dft", "in_general": "The crystal is relaxed with density functional theory in a plane-wave PAW code, using PBE, a GGA functional, with spin. DFT starts from a learned potential's guess (PET-MAD or PET-OMat) where that lies near the starting structure, and from the starting structure too where the guess goes far. A few collinear magnetic orders are tried wherever a moment survives, and the relaxation keeps the starting symmetry unless such an order lowers it. All this is at 0 K, for perfectly ordered crystals, without zero-point energy, spin–orbit coupling, a Hubbard U or long-range dispersion forces."}, "values": {"volume_Å3_per_atom": 63.21, "density_g_per_cm3": 3.61, "formation_energy_eV_per_atom": 0.0, "band_gap_eV": 0.0, "magnetic_order": "none"}, "structure": {"cell": {"a": 5.019}, "sites": [["Ba", "2a", 0, 0, 0]], "relaxed_in": "PBE", "starting_structure": "a measured one from the Crystallography Open Database", "before_relaxation": {"space_group": "Im-3m", "cell": {"a": 5.025}, "sites": [["Ba", "2a", 0, 0, 0]]}}, "measured": ["Measured at 300 K: a = 5.025 Å (Wyckoff, Crystal Structures, volume 1, 1963; COD 9008529). The relaxed volume is 0.4% smaller."], "notes_on_the_results": {"notes": ["Relaxed Ba: space group Im-3m, 1 atom in the primitive cell, 63.21 Å³ per atom, 3.61 g/cm³", "Neighbours: Ba has 14 Ba (8 at 4.35 and 6 at 5.02 Å).", "Formation energy: 0.000 eV per atom, from bcc Ba (space group Im-3m).", "Magnetism: no moments survive from a start with parallel spins.", "Band gap (PBE): none, so it is a metal. The density of states at the Fermi level, averaged over about 0.1 eV, is 1.22 per eV per atom."]}, "run_times": {"this_calculation": ["PBE single point (1 atom, 6×6×6 k-mesh, spin-polarised): 2 s on 4 vCPUs (AMD EPYC).", "PBE relaxation, 2 runs (1 atom, 4 steps): 2 s (12×12×12 k-mesh) and 4 s (15×15×15 k-mesh) on 4 vCPUs (AMD EPYC).", "PBE single point with band energies (1 atom, 9×9×9 k-mesh, bands at 132 k-points): 1 s on 4 vCPUs (AMD EPYC).", "Together these used 36 vCPU-seconds."]}}